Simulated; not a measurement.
{"formula": "Ca2NiZn", "space_group": "Amm2", "property": "plasma frequency and Fermi velocity", "method": {"name": "r²SCAN", "program": "The DFT code and BoltzTraP2 26.3.1", "known_error": "In our tests on 28 metals, its plasma frequencies missed the measured ones by 13% in the median and were mostly too high, most of all in the magnets Fe and FeSn, at 1.7 and 2.6 times the measured."}, "notes": ["BoltzTraP2 interpolated the bands from 864 irreducible k-points. The sums over the Fermi surface are at 300 K, without spin–orbit coupling. The plasma frequency is Drude's, unscreened. All electrons are taken to have one mean free path λ, which isn't calculated. Correlations that make electrons heavier are left out."], "values": {"plasma_frequency_eV": 4.31, "rms_fermi_velocity_1e5_m_per_s": 5.55, "resistivity_times_mean_free_path_1e-16_ohm_m2": 15.5, "lowest_plasma_frequency_eV": 3.27, "highest_plasma_frequency_eV": 5.48, "resistivity_times_mean_free_path_along_best_axis_1e-16_ohm_m2": 10.3, "resistivity_times_mean_free_path_along_worst_axis_1e-16_ohm_m2": 23.8}, "structure": {"cell": {"a": 4.181, "b": 4.248, "c": 10.748}, "sites": [["Ca", "2a", 0, 0, 0], ["Ca", "2b", 0.5, 0, 0.2847], ["Ni", "2a", 0, 0, 0.6944], ["Zn", "2b", 0.5, 0, 0.5872]], "relaxed_in": "r²SCAN", "starting_structure": "a calculated one from the Alexandria database"}, "ground_state": {"method": "r²SCAN", "program": "dft", "energy_above_hull_meV_per_atom": 23, "magnetic_order": "none"}, "notes_on_the_results": {"notes": ["The plasma frequency is 5.48 eV along a, 3.88 along b and 3.27 along c, with a root mean square of 4.31. On their own k-mesh, these sums have 0.55 states per eV and atom at the Fermi level.", "The resistivity times λ is 10.3 × 10⁻¹⁶ Ω m² along a, 18.5 along b and 23.8 along c, with a harmonic mean of 15.5."]}, "run_times": {"this_property": ["r²SCAN single point with band energies, 4 runs (4 atoms, 480 k-points): from 23 s (bands at 150 k-points) to 45 s (bands at 320 k-points) on 4 vCPUs (Intel Xeon), summing to 2.2 min.", "r²SCAN single point with band energies (4 atoms, 480 k-points, bands at 864 k-points): 22 s on 16 vCPUs (Intel Xeon).", "BoltzTraP2, band interpolation and Boltzmann transport, 3 runs (4 atoms, 4 bands): from 9 s (150 irreducible k-points) to 14 s (864 irreducible k-points) on 4 vCPUs (AMD EPYC), summing to 34 s.", "Together these used 17 vCPU-minutes."]}}